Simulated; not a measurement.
{"formula": "SrCo2Si", "space_group": "P6_3/mmc", "property": "magnetocrystalline anisotropy and orbital moments", "method": {"name": "r²SCAN with spin–orbit coupling, in the projected form, by second variation, summed by tetrahedra", "program": "dft", "known_error": "On 20 ferromagnetic metals in our tests, given their measured structures and orders, it had the measured easy direction for 16 and the anisotropy constant within a factor of two for 10, but another order can reverse its sign. r²SCAN has no unique form for spins that can tilt. On 60 random magnets with small cells, in the DFT code but with smearing, older PAW data and coarser k-meshes, the spin–orbit part in its multicollinear form, which we trust less, differed from the projected form's by a median of 21%, and had the other sign for 6. In the projected form, second variation came within 10% of self-consistent runs for 56 of the 58 of those that had both."}, "notes": ["The anisotropy is for 0 K, and includes the dipolar energy. We haven't tested the orbital moments against measurements.", "The remaining notes are on the crystal's structure and ground state.", "r²SCAN puts the magnetic metals Cr, Fe and Co too low in energy beside many of their compounds, so one that has been made can seem unstable, most of all where that element is among its competing phases.", "r²SCAN can give a metal moments that are too large, or that the real one lacks, and can choose the wrong order."], "values": {"anisotropy_constant_MJ_per_m3": -0.86, "anisotropy_energy_meV_per_magnetic_atom": -0.21, "easy_plane_at_right_angles_to": "c", "direction_is_clear_of_the_k_point_error": true, "orbital_moments_μB": {"spins along c": {"Co": 0.055, "Si": 0.003}, "spins along a": {"Co": 0.068, "Si": 0.001}}}, "structure": {"cell": {"a": 4.072, "c": 10.823}, "sites": [["Sr", "2c", "1/3", "2/3", 0.25], ["Co", "4f", "1/3", "2/3", 0.5177], ["Si", "2a", 0, 0, 0]], "relaxed_in": "r²SCAN", "starting_structure": "a calculated one from the Alexandria database"}, "ground_state": {"method": "r²SCAN", "program": "dft", "energy_above_hull_meV_per_atom": 32, "magnetic_order": "antiferromagnetic"}, "notes_on_the_results": {"notes": ["In the calculated order, spins are parallel out to 4.72 Å, and opposed in all of the Co–Co pairs at 5.03 Å and in all at 5.79 Å. The real crystal's pattern can be another.", "Spin–orbit coupling is added to the collinear state by second variation. In r²SCAN the spin moments within atomic spheres are Co ±1.72 μB.", "The spins lie in the plane at right angles to c. Along c they cost 0.209 meV per magnetic atom more, so K = −0.86 MJ/m³, to within about 0.03 from the k-points and how they are summed.", "In meV per magnetic atom, the energy along a less that along c is made of −0.147 from spin–orbit coupling in second variation with smearing, −0.009 from removing the smearing and −0.053 from the dipolar fields between the atoms (without a sample's shape). Half the change in each element's spin–orbit energy is Sr −0.032, Co −0.116, Si +0.005. That splits what two elements cause together equally between them, and would add up to the first part if second order were exact.", "Orbital moments are means over a site's atoms, projected on orthogonalised (Löwdin) atomic orbitals, in second variation, and positive where parallel to the atom's spin.", "The dipolar part is summed over the spin density of the run without spin–orbit coupling. It leaves out each atom's field on itself, taking an atom to be all the points that lie nearest to it. With touching spheres as the atoms, it would be −0.055 meV per magnetic atom, in place of −0.053.", "In its projected form, r²SCAN sees the spin density only along the direction that is being tested, so a tilt of the spins away from that direction has no exchange field.", "The finest k-mesh has 2,592 points. The directions' energies are summed on it by tetrahedra, which have no smearing but converge more slowly with the k-mesh. The density, the spin and orbital moments and the elements' shares have a Gaussian smearing of 0.1 eV. The PAW data and the cutoff, of 561 eV, are the defaults of the DFT code."]}, "run_times": {"this_property": ["r²SCAN single point (8 atoms, 324 k-points, spin-polarised): 20 s on 4 vCPUs (Intel Xeon).", "NumPy and SciPy, dipolar sum over the spin density: 5 s on 4 vCPUs (Intel Xeon).", "r²SCAN single point with force-theorem magnetic anisotropy, continued from the converged state (8 atoms, 324 k-points, 2,592-point k-mesh for the non-self-consistent bands, spin-polarised): 2.6 min on 4 vCPUs (Intel Xeon).", "Together these used 12 vCPU-minutes."]}}